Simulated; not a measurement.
{"material": "amorphous Si₅₇B₃₁Al₁₂ oxynitride with 15% N", "nominal_atomic_percent": {"Al": 4.51, "B": 11.65, "N": 9.36, "O": 53.05, "Si": 21.42}, "how_its_cells_were_made": "The learned potential PET-MAD-S 1.6 cooled 6 melts of about 99 atoms (starting temperature 4100 to 4500 K) at 110 to 120 K/ps, with its pressure corrected to DFT's, to 45% of their starting temperature, and then to 300 K in a few ps. VASP, in r²SCAN+rVV10 without spin, then relaxed each glass's atoms and volume at 0 K. Springs kept the hot anions from pairing. So fast a quench leaves more disorder than a real glass has, and the composition may really crystallise or unmix.", "caution": "Some of these results are doubtful; see the notes after them.", "cell": "Number 6 of 6. One cell's values scatter about the glass's.", "atoms_in_the_cell": {"Al": 4, "B": 11, "N": 9, "O": 51, "Si": 21}, "structure": {"method": "A learned potential's quench, last relaxed in r²SCAN+rVV10 by our DFT code.", "cubic_cell_side_angstrom": 10.647, "positions_angstrom": {"Al": [[4.42, 4.87, 7.81], [5.58, 5.2, 0.51], [9.0, 3.68, 1.84], [7.16, 6.62, 8.93]], "B": [[6.92, 7.48, 1.11], [5.86, 3.58, 2.69], [7.52, 9.05, 7.7], [8.59, 5.87, 0.81], [4.83, 3.82, 4.92], [8.48, 1.68, 5.41], [2.56, 3.67, 7.58], [6.29, 9.0, 9.88], [0.57, 3.88, 3.5], [3.58, 10.61, 5.17], [10.48, 0.16, 4.68]], "N": [[5.79, 3.53, 3.97], [5.35, 10.09, 9.68], [7.18, 6.29, 0.29], [7.27, 7.67, 2.51], [2.64, 5.19, 7.56], [3.03, 9.29, 5.08], [3.75, 3.02, 8.01], [7.18, 8.42, 8.95], [0.23, 10.03, 5.84]], "O": [[0.17, 9.93, 8.6], [1.69, 6.57, 1.16], [9.54, 1.16, 4.73], [3.59, 8.4, 0.63], [8.24, 5.39, 8.5], [2.65, 9.79, 9.36], [5.16, 4.67, 6.03], [10.58, 3.53, 2.38], [8.34, 5.32, 2.36], [1.13, 0.94, 1.19], [5.21, 2.07, 10.18], [2.85, 2.78, 0.08], [9.02, 4.56, 0.24], [9.07, 0.68, 7.54], [0.71, 5.2, 3.86], [8.78, 8.85, 7.16], [3.02, 2.18, 2.65], [3.61, 0.35, 0.9], [0.87, 7.73, 9.7], [7.06, 9.27, 4.63], [0.59, 8.92, 1.38], [1.1, 7.56, 4.93], [6.59, 9.83, 7.07], [9.39, 6.85, 4.26], [1.26, 3.31, 7.28], [7.08, 6.1, 4.85], [1.11, 2.91, 4.3], [1.77, 8.37, 7.31], [7.24, 1.14, 5.28], [6.91, 10.54, 2.34], [6.82, 1.67, 8.24], [4.91, 0.19, 5.32], [8.09, 2.25, 2.0], [4.77, 7.21, 5.24], [2.71, 1.01, 5.06], [4.97, 9.0, 3.21], [9.07, 2.93, 8.91], [0.43, 10.5, 3.48], [0.14, 5.02, 8.9], [6.27, 8.53, 0.55], [4.36, 6.05, 1.32], [3.09, 7.34, 3.14], [5.87, 6.28, 7.55], [3.53, 3.47, 4.94], [9.63, 6.84, 0.76], [7.49, 0.77, 10.55], [9.35, 10.63, 1.46], [4.85, 4.6, 9.65], [8.53, 2.75, 6.3], [6.0, 3.8, 1.43], [0.01, 5.66, 6.36]], "Si": [[9.32, 4.48, 9.23], [0.14, 6.29, 4.87], [9.92, 10.02, 7.27], [3.82, 9.8, 10.49], [5.83, 6.17, 5.87], [4.06, 3.03, 9.64], [7.95, 0.76, 1.45], [0.23, 10.42, 1.87], [6.19, 0.96, 9.59], [2.61, 2.36, 4.21], [0.47, 7.49, 0.6], [6.44, 10.44, 5.59], [0.97, 4.96, 7.48], [2.62, 1.59, 1.2], [6.57, 9.16, 3.09], [3.96, 8.17, 4.18], [1.42, 8.94, 8.78], [8.33, 2.07, 7.78], [3.19, 7.1, 1.54], [8.0, 6.49, 3.54], [1.52, 8.86, 5.77]]}}, "density": {"method": "The volume that VASP's r²SCAN+rVV10 gave after the learned potential's quench.", "known_error": "It was 4% from the measured density (root mean square) in 45 oxide glasses and dense films.", "g_per_cm3": 2.42}, "thermal_conductivity": {"method": "Calculated by the harmonic theory of Allen and Feldman, in r²SCAN+rVV10 without spin, by our plane-wave PAW DFT code. That relaxed the cell's atoms again at its volume, to 0.003 eV/Å, and found its force constants by perturbation theory, at 500 eV and Γ. They were interpolated to 4×4×4 wavevectors, with the long-ranged forces of the Born charges. A mode's diffusivity sums its couplings to the others by the heat flux, and we gave that sum's delta function a Gaussian's standard deviation of 1.7 meV, which is four spacings of the lower half of the modes. The modes have Bose–Einstein statistics, and the structure is frozen at every temperature. Anharmonicity, the long free paths of sound waves, any electrons' heat and a film's interfaces are left out.", "known_error": "It usually reads low, and it failed its check on films. For about 55 bulk oxide glasses at room temperature, it gave a median 0.8 of the measured value, and 0.65 to 1.1 for eight in ten. About a quarter of those were measured as diffusivities, which we multiplied by our own heat capacities. For 19 oxide and nitride films the median was 0.8 too, but that range was 0.5 to 1.6, and it predicted the changes between one laboratory's films no better than assuming none. In–Zn and In–Ga–Zn oxides read 0.45 to 0.75, and no oxide of Hf or Zr could be checked. Other temperatures are nearly unchecked, and the cold values can be much lower still, as Si₃N₄'s was at 100 K.", "at_300_k_w_per_m_k": 0.994, "along_x_y_and_z_at_300_k_w_per_m_k": [1.03, 0.916, 1.04], "by_temperature_w_per_m_k": {"100 K": 0.461, "150 K": 0.659, "200 K": 0.804, "250 K": 0.912, "300 K": 0.994, "400 K": 1.11, "500 K": 1.18, "600 K": 1.23}}, "dielectric_response": {"method": "Perturbation theory in r²SCAN+rVV10 by our DFT code, on a shifted 2×2×2 mesh, with the ions' part from the harmonic modes at Γ. One soft mode can dominate that part in a cell.", "known_error": "These weren't themselves checked against measurements. In 356 oxide cells both constants were a median 2% above those of a method in VASP, whose static constant erred by about 25% against measured oxides. That one was 1.6 to 1.8 times too high for five of nine films with much La or Zr, and only 0.4 to 0.6 of the four highest measured constants, those of Nb₂O₅, SrTa₂O₆, LaLuO₃ and a bismuth borate.", "electronic_dielectric_constant": 2.5, "static_dielectric_constant": 4.71, "mean_born_charges_e": {"Al": 2.7, "B": 2.1, "N": -1.89, "O": -1.69, "Si": 3.31}}, "notes_on_the_results": {"caution": ["In this cell, as last relaxed in r²SCAN+rVV10 by our DFT code, boron has only two neighbours within 2 Å at 1 of 11 sites. The learned potential's fast quench often leaves such atoms, which a real glass needn't have. In r²SCAN+rVV10, cells with them typically have a harmonic mode at 1,800 to 2,100 cm⁻¹, which cells without them lack."]}, "run_times": ["r²SCAN+rVV10 relaxation, perturbation theory with a field and Allen–Feldman sums in our DFT code (96 atoms): 347 s on 16 vCPUs (AMD EPYC)."]}